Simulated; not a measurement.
{"formula": "LuAg(CO3)2", "space_group": "C2/c", "property": "refractive index and optical absorption", "method": {"name": "r²SCAN by independent particles, moved to HSE06's gap, without excitons, local fields, phonons or spin–orbit coupling", "program": "dft", "known_error": "In our tests on 54 crystals with direct gaps over 1.2 eV, it missed the refractive index measured below the gap by 3% on average, while Abbe numbers were about a quarter too high, and absorption near the edge was often only half the measured."}, "notes": ["Local fields, which are strong in a molecule or a molecular ion, would lower the index most along its bonds, and can halve the birefringence, though they hardly changed a carbonate's.", "r²SCAN puts lutetium's filled 4f level too high, so it may form the valence top here or mix into it, where a real crystal's doesn't.", "The remaining notes are on the crystal's structure and ground state.", "r²SCAN puts Cu's and Ag's filled d levels too high, so such a compound's gap is typically 0.8 to 1.5 eV too narrow, and can close."], "caution": "The crystal's structure or ground state is in some doubt; see the notes after the results.", "structure": {"cell": {"a": 9.411, "b": 8.167, "c": 7.068, "beta": 119.06}, "sites": [["Ag", "4e", 0, 0.0703, 0.25], ["Lu", "4e", 0, 0.5841, 0.25], ["C", "8f", 0.2374, 0.3615, 0.2746], ["O", "8f", 0.0904, 0.3742, 0.1126], ["O", "8f", 0.1551, 0.2204, 0.7391], ["O", "8f", 0.2378, 0.0572, 0.5558]], "relaxed_in": "r²SCAN", "starting_structure": "a guess, made by putting other elements into another crystal's structure, and relaxing or resizing it with learned potentials"}, "values": {"refractive_index_at_long_wavelengths": 1.77, "electronic_permittivity": 3.12, "refractive_index_at_589_nm": 1.79, "refractive_index_at_589_nm_by_polarisation": {"along b": 1.73, "at 8° from c": 1.78, "nearly perpendicular to the bc plane": 1.84}, "birefringence_at_long_wavelengths": 0.102, "birefringence_at_589_nm": 0.108, "abbe_number": 53, "onset_of_direct_absorption_at_1_per_μm_eV": 5.64, "onset_above_band_gap_eV": 0.75, "onset_of_direct_absorption_at_10_per_μm_eV": 7.01, "direct_absorption_at_589_nm_per_μm": 0, "efficiency_of_an_ideal_solar_cell_0.5_μm_thick_by_direct_absorption_percent": 0.0}, "ground_state": {"method": "r²SCAN", "program": "dft", "energy_above_hull_meV_per_atom": 0, "magnetic_order": "none"}, "notes_on_the_results": {"notes": ["Every transition is moved up by 1.34 eV, which makes the least direct gap 4.92 eV, as in HSE06. The band gap in HSE06 is 4.90 eV, and without phonons nothing is absorbed between the two.", "The transition across r²SCAN's least direct gap, at Γ, is forbidden or nearly so: its Kane energy 2|p|²/m is under 0.01 eV. The first transition at that point whose mean Kane energy is 1 eV or more lies 1.89 eV higher.", "Direct absorption that is under 1 per μm, but can still matter in a thick piece, begins at the least direct gap of 4.92 eV.", "Some polarisation reaches 1 per μm at 5.48 eV, and at 6.28 eV all of them do, a spread of 0.80 eV. The first polarisation lies at 28° from a and the last at 52° from a, 80° apart.", "Up to 12 eV, the mean ε₂, smoothed by 0.1 eV, has peaks of 4.5 at 8.6 eV and 4.9 at 9.7 eV.", "The onsets share the error of HSE06's gap. In our tests on crystals other than halides to which it gave 4 to 6 eV, HSE06 missed 14 measured band gaps by 0.4 eV on average, nearly always too narrow, and 28 edges of absorption by as much, either way.", "The remaining notes are on the crystal's structure and ground state.", "The crystal's relaxation moved far from the starting structure."]}, "run_times": {"this_property": ["HSE06 single point with band energies (20 atoms, 3×3×3 k-mesh, bands at 6 k-points): 31 s on 16 vCPUs (Intel Xeon).", "r²SCAN single point with independent-particle optics (20 atoms, 75 k-points, 153 bands, k·p interpolation between the k-points): 2.0 min on 4 vCPUs (Intel Xeon).", "r²SCAN single point with independent-particle optics (20 atoms, 75 k-points, 1 k-point for the optics, 43 empty bands): 37 s on 4 vCPUs (Intel Xeon).", "Together these used 19 vCPU-minutes."]}}